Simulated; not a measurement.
{"formula": "Nb5W5Mo2", "space_group": "C2/m", "property": "electric field gradients and quadrupole couplings", "method": {"name": "r²SCAN", "program": "dft", "known_error": "In our tests on 74 crystals, 83 quadrupole couplings of various elements lay typically 10% from the measured ones, and within 25% four times in five, though small ones can be far off."}, "notes": ["The gradients are for atoms at rest. Vzz is the tensor's principal value of largest size. A coupling is the size of eQVzz/h, for the isotope's tabulated quadrupole moment Q (Stone, IAEA, INDC(NDS)-0833, 2021). A site's number counts its element's sites in the structure's order.", "Spin–orbit coupling is left out, which can move the gradients at and beside W. In our tests it moved some heavy elements' by next to nothing, and Bi's in Bi₂Se₃ by over half.", "We haven't compared a gradient at W1, W2 and W3 with measurement, so the known error doesn't cover it."], "caution": "Some of these results are doubtful; see the notes after them.", "values": {"sites": {"Nb1": {"Vzz_1e21_V_per_m2": 3.46, "asymmetry": 0.45, "Vzz_axis": "at 58° to its shortest bond (to Mo)", "isotope": "93Nb", "quadrupole_coupling_size_MHz": 26.8, "highest_NQR_line_MHz": 4.39}, "Nb2": {"Vzz_1e21_V_per_m2": -1.21, "asymmetry": 0.04, "Vzz_axis": "along its bonds to Mo and W", "isotope": "93Nb", "quadrupole_coupling_size_MHz": 9.35, "highest_NQR_line_MHz": 1.56}, "Nb3": {"Vzz_1e21_V_per_m2": -0.98, "asymmetry": 0.54, "Vzz_axis": "along b", "isotope": "93Nb", "quadrupole_coupling_size_MHz": 7.56, "highest_NQR_line_MHz": 1.23}, "W1": {"Vzz_1e21_V_per_m2": -5.54, "asymmetry": 0.38}, "W2": {"Vzz_1e21_V_per_m2": -1.17, "asymmetry": 0.28}, "W3": {"Vzz_1e21_V_per_m2": -4.32, "asymmetry": 0.14}, "Mo": {"Vzz_1e21_V_per_m2": 1.28, "asymmetry": 0.1, "isotope": "95Mo", "quadrupole_coupling_size_MHz": 0.679, "highest_NQR_line_MHz": 0.203}}}, "structure": {"cell": {"a": 9.66, "b": 4.546, "c": 9.614, "beta": 109.34}, "sites": [["Nb", "2a", 0, 0, 0], ["Nb", "4i", 0.1639, 0, 0.5001], ["Nb", "4i", 0.2526, 0, 0.2487], ["W", "2d", 0, 0.5, 0.5], ["W", "4i", 0.3317, 0, 0.9966], ["W", "4i", 0.421, 0, 0.7523], ["Mo", "4i", 0.0837, 0, 0.7533]], "relaxed_in": "r²SCAN", "starting_structure": "a calculated one from the Alexandria database"}, "ground_state": {"method": "r²SCAN", "program": "dft", "energy_above_hull_meV_per_atom": 11, "magnetic_order": "none"}, "notes_on_the_results": {"notes": ["At Nb2, a coarser mesh of k-points changes the gradient by 8%.", "At Nb3, a coarser mesh of k-points changes the gradient by 24%.", "By Löwdin's projections, Nb1's d orbitals hold 4.37 electrons, and dxy + dx²−y² − (dxz + dyz)/2 − dz² is −0.02, with z along the axis of Vzz; Nb2's d orbitals hold 4.35 electrons, and dxy + dx²−y² − (dxz + dyz)/2 − dz² is +0.04, with z along the axis of Vzz; Nb3's d orbitals hold 4.35 electrons, and dxy + dx²−y² − (dxz + dyz)/2 − dz² is +0.04, with z along the axis of Vzz. These counts move charge from anions to cations, so they compare only between sites with like neighbours, and to about 0.03 electron. A positive imbalance makes Vzz more positive, but uneven p orbitals, which aren't counted, often outweigh it.", "At W1, W2, W3 and Mo, a coarser mesh of k-points may change the gradient by up to a quarter, or by 0.04 × 10²¹ V/m² where it is small."]}, "run_times": {"this_property": ["r²SCAN single point with electric field gradients, 2 runs (12 atoms): 15 s (540 k-points) and 21 s (960 k-points) on 16 vCPUs (AMD EPYC).", "r²SCAN single point (12 atoms, 540 k-points): 16 s on 16 vCPUs (AMD EPYC).", "Together these used 14 vCPU-minutes."]}}